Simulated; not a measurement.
{"formula": "Ca2HfZrO6", "space_group": "P2_1/c", "property": "point defect", "of": {"defect": "Zr on Hf's site"}, "method": {"name": "r²SCAN supercell at one k-point, searched from several starting structures in PBEsol, relaxed in VASP, given its energies by single points in our DFT code, corrected for its size, and set against HSE06's band edges", "program": "VASP 6.6.1 for the supercells' structures, with our DFT code for their energies, our DFT code for the band edges and the permittivity, and pydefect 0.10.1 for the correction", "known_error": "This sort of defect wasn't checked systematically, but donors' levels deeper than 0.1 eV were 0.4 eV from measured ones on average, and anion vacancies' 0.6 eV; formation energies were 0.5 eV off for Schottky and Frenkel pairs, nearly all in halides, and a like calculation of neutral oxygen vacancies was 0.8 eV off. All those tests but the oxygen vacancies' had VASP's energies for the supercells, and not our DFT code's. The cells weren't relaxed again in our DFT code, which would usually change the energies only slightly."}, "notes": ["Charges from +2 to −2 were calculated, in a supercell of 80 atoms whose images lie 11.1 Å apart. There, at one mean-value k-point, away from Γ, VASP relaxed 16 defect structures with PBEsol, and then, with r²SCAN, the best at each charge that the defect held. A relaxation stops, often at its first step in the second functional, once it is predicted to gain under 4 meV more in the first or 8 meV in the second, and that gain is counted. One that runs out of steps may have up to 50 meV left. The size correction (after Kumagai and Oba) uses a static permittivity of 27 to 45 by axis.", "Where Zr has a partly filled d or f shell, its levels are less sure, since r²SCAN misplaces such a shell.", "O₂ is taken as no richer than at 1000 K and 1 bar, and all else is at 0 K.", "The remaining notes are on the crystal's structure and ground state.", "The gap in r²SCAN is typically 20 to 30% too narrow, by our tests."], "caution": "Some of these results are doubtful; see the notes after them.", "values": {"host_band_gap_eV": 5.86, "stable_charges": [0], "further_charges_may_be_stable": true, "transition_levels": [], "formation_energy_with_fermi_level_at_valence_band_top_eV": {"0": 0.0, "-1": 6.04}, "formation_energy_with_fermi_level_in_mid_gap_eV": 0.0, "growth_for_these_energies": {"favours_the_defect": "most", "chemical_potentials_from_elements_at_0_K_eV": {"Zr": null, "Hf": null}, "in_equilibrium_with": null}}, "structure": {"cell": {"a": 5.567, "b": 5.753, "c": 9.737, "beta": 124.85}, "sites": [["Ca", "4e", 0.2367, 0.051, 0.7501], ["Hf", "2a", 0, 0, 0], ["Zr", "2d", 0.5, 0, 0.5], ["O", "4e", 0.1407, 0.2016, 0.4436], ["O", "4e", 0.2449, 0.6998, 0.444], ["O", "4e", 0.3549, 0.0401, 0.2489]], "relaxed_in": "r²SCAN", "starting_structure": "a calculated one from the Alexandria database"}, "ground_state": {"method": "r²SCAN", "program": "our DFT code", "energy_above_hull_meV_per_atom": 0, "magnetic_order": "none"}, "notes_on_the_results": {"notes": ["Aligned by the mean electrostatic potential, HSE06's valence-band top lies 0.73 eV below r²SCAN's, and its conduction-band bottom 0.33 eV above r²SCAN's, whose gap is 4.79 eV with the supercell's settings. These values leave out spin–orbit coupling, which narrows the ground state's gap by 0.03 eV. Unless it is said below, a deep level stays put while those edges move, so its depth changes by that edge's shift.", "The formation energies and levels are from single points in our DFT code with r²SCAN, at the same k-point, on the structures that VASP relaxed: the perfect cell's and the defect's at charges of +2, 0 and −1, and also as the trapped hole distorts it. The elements' energies are our DFT code's too, as the chemical potentials are. The structures, the spins, the orbitals that decide which states count and the relaxation that follows a capture are VASP's. So are r²SCAN's own gap and band edges above, and the energy by which the perfect crystal traps a carrier, which therefore compares only roughly with the energies here.", "No negative state was found to be stable in the gap (though the crossing (0/−1) lies only 0.18 eV inside the conduction band).", "At a charge of 0, it has 6 O at 2.09 Å, where Hf had 6 O at 2.08 Å. At a charge of +2, it has 6 O at 1.98 to 2.18 Å, where Hf had 6 O at 2.08 Å, and 2 O atoms have moved 0.7 to 0.8 Å off their sites, and two O have formed a bond of 1.52 Å. At a charge of +1 the defect has the localised hole. 68% of its orbital is on one O, with 7% on another O nearby. The first O's 2 bonds to Zr, of 2.09 Å, lengthen by 0.14 Å, and its 3 bonds to Ca, of 2.36 to 2.86 Å, lengthen by between 0.02 and 0.11 Å.", "The following capture's numbers are only for information, and aren't settled, since the energy of one of its two charges isn't. At a charge of +1 the defect can capture an electron from the conduction-band bottom, which frees 5.30 eV. The atoms then move, by 2.3 amu^½ Å in mass-weighted distance, and give 1.08 eV to phonons, so the emission peaks at 4.22 eV. Of that relaxation, 0.38 eV is the correction for the cell's size, mostly for the ions' polarisation beyond it. The motion and its forces are only those within the cell. By the forces that set off that motion, the phonons' mean energy is 53 meV, and so the Huang–Rhys factor is 20. That makes the band 0.56 eV wide at half its height in the cold, and 0.64 eV at 300 K. The two states' parabolas cross 4.1 eV up, which is the classical barrier to capture without light. Any error in HSE06's gap passes into these energies.", "A hole traps itself beside it by 0.59 eV, and in the perfect crystal by 0.66 eV, both by VASP, so the defect hardly binds it, and the energy and levels at a charge of +1 aren't counted. Whether a charge more positive than 0 is stable isn't known, since that turns on an energy that this method can't give.", "These numbers aren't settled, and are only for information. With the Fermi level at the valence-band top, the formation energy came out at −0.91 eV at a charge of +2 and −0.56 eV at +1. A localised carrier's energy is from an orbital of the distorted cell without it, and moves with its band edge from r²SCAN to HSE06. Counted from the valence-band top, the runs put the level (+2/+1) at 0.35 eV and the level (+1/0) at 0.55 eV.", "At a charge of −1, where it isn't stable, the last carriers may be the band's own, which only so small a cell holds near the defect. An electron that might trap itself beside it wasn't sought. This Zr has no valence electron left to give once the defect's charge is 0, so at +2 the further holes are on the host's atoms. Only the nearest neighbours are listed, so longer bonds may be left out. HSE06 often makes so wide a gap too narrow, by a few tenths of an eV or, in the widest, by over 2 eV, so levels may lie further from one edge or both than is given, and one just inside the true gap may be missed. The edges' error also passes into the formation energies of charged states, and of those with a shallow or localised carrier.", "A further or more stable competing phase may rule out the chemical potentials that this study found for its formation energies, so those potentials aren't given. The formation energies themselves would hardly change."]}, "run_times": {"this_property": ["Our DFT code, r²SCAN single point (20 atoms, 36 k-points): 16 s on 4 vCPUs (Intel Xeon).", "Our DFT code, HSE06 single point with band energies (20 atoms, 24 k-points, bands at 3 k-points): 71 s on 16 vCPUs (AMD EPYC).", "Our DFT code, r²SCAN single point with band energies (20 atoms, 72 k-points, bands at 4 k-points): 28 s on 4 vCPUs (Intel Xeon).", "Our DFT code, r²SCAN DFPT Γ-point phonons, permittivity and Born charges with their ground state (20 atoms, 36 k-points, further k-points of its own for the field's response): 61 s on 16 vCPUs (AMD EPYC).", "pydefect, finite-size charge corrections, 20 runs: 2 to 4 s each on 4 vCPUs (AMD EPYC), summing to 48 s.", "Our DFT code, r²SCAN single point, 5 runs (80 atoms, 1 k-point): from 23 s to 64 s (spin-polarised, charged cell) on 4 vCPUs (Intel Xeon), summing to 3.6 min.", "Our DFT code, r²SCAN single point with band energies (20 atoms, 72 k-points, bands at 14 k-points): 27 s on 4 vCPUs (Intel Xeon).", "Its runs, timed or not, include those on the perfect crystal, and any on an element, but not those behind its hull of competing phases."]}}